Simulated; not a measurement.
{"formula": "SrAl2O4", "space_group": "P2_1", "property": "relaxed structure and ground state", "method": {"name": "r²SCAN+D3", "program": "dft", "in_general": "The crystal is relaxed with density functional theory in a plane-wave PAW code, using r²SCAN+D3, with spin. That is r²SCAN, a meta-GGA functional, with the D3(BJ) correction for dispersion forces. DFT starts from a learned potential's guess (PET-MAD or PET-OMat) where that lies near the starting structure, and from the starting structure too where the guess goes far. A few collinear magnetic orders are tried wherever a moment survives, and the relaxation keeps the starting symmetry unless such an order lowers it. All this is at 0 K, for perfectly ordered crystals, without zero-point energy, spin–orbit coupling or a Hubbard U. D3 adds an attraction between pairs of atoms, whose strength goes by their elements and their numbers of neighbours. It is used with Becke–Johnson damping and without its three-body term. D4 has one, but its pair terms differ too, since they depend on charges and have other fitted numbers. In the binding between layers, chains or molecules, that difference outweighed the triples in about half of 38 crystals that we compared. For some elements the pairs' strength can change abruptly with the number of neighbours, which put steps of up to 75 meV per atom in the energies of their measured crystals as we scaled the cells. Such steps turned up with Cr, Mn, Fe, Co, Ni, Ge, Mo, Tc, Ru, Pd, In, Sn, W, Re, Tl and Pb, though seldom with some of them."}, "structure": {"cell": {"a": 5.151, "b": 8.77, "c": 8.398, "beta": 93.51}, "sites": [["Sr", "2a", 0.1977, 0, 0.0317], ["Sr", "2a", 0.2512, 0.9926, 0.4917], ["Al", "2a", 0.1971, 0.3233, 0.3208], ["Al", "2a", 0.2225, 0.326, 0.7089], ["Al", "2a", 0.2702, 0.6555, 0.2002], ["Al", "2a", 0.2904, 0.6631, 0.8095], ["O", "2a", 0.0628, 0.2014, 0.8322], ["O", "2a", 0.1023, 0.8303, 0.7925], ["O", "2a", 0.1017, 0.5113, 0.7308], ["O", "2a", 0.1151, 0.2738, 0.5143], ["O", "2a", 0.3399, 0.5039, 0.3305], ["O", "2a", 0.355, 0.6056, 0.0083], ["O", "2a", 0.4056, 0.1774, 0.2686], ["O", "2a", 0.4363, 0.823, 0.2644]], "relaxed_in": "r²SCAN+D3", "starting_structure": "a measured one from the Crystallography Open Database", "before_relaxation": {"space_group": "P2_1", "cell": {"a": 5.163, "b": 8.816, "c": 8.447, "beta": 93.42}, "sites": [["Sr", "2a", 0.202, 0, 0.0292], ["Sr", "2a", 0.2507, 0.9929, 0.4905], ["Al", "2a", 0.2025, 0.3222, 0.3191], ["Al", "2a", 0.2236, 0.3244, 0.7087], ["Al", "2a", 0.2713, 0.6535, 0.2003], ["Al", "2a", 0.2842, 0.6615, 0.8105], ["O", "2a", 0.064, 0.1959, 0.826], ["O", "2a", 0.094, 0.8239, 0.794], ["O", "2a", 0.102, 0.5089, 0.735], ["O", "2a", 0.124, 0.2739, 0.513], ["O", "2a", 0.345, 0.4999, 0.327], ["O", "2a", 0.349, 0.6049, 0.01], ["O", "2a", 0.411, 0.1769, 0.264], ["O", "2a", 0.436, 0.8189, 0.265]]}}, "values": {"volume_Å3_per_atom": 13.52, "density_g_per_cm3": 3.61, "formation_energy_eV_per_atom": -3.351, "band_gap_eV": 4.99, "least_direct_gap_eV": 5.07, "magnetic_order": "none"}, "measured": ["Measured at an unlisted temperature: a = 5.163 Å, b = 8.816 Å, c = 8.447 Å and β = 93.42° (Zeitschrift für anorganische und allgemeine Chemie, 1981; COD 2002284). The relaxed volume is 1.3% smaller. In the measured cell, the relaxed fractional coordinates put every atom within 0.07 Å of its measured place."], "notes_on_the_results": {"notes": ["Relaxed SrAl₂O₄: space group P2_1, 28 atoms in the primitive cell, 13.52 Å³ per atom, 3.61 g/cm³", "Neighbours: Sr1 has 8 O at 2.50 to 3.19 Å [2 more O at 3.56 to 3.64 Å]. Sr2 has 7 O (6 at 2.51 to 2.69 and 1 at 3.04 Å) [1 more O at 3.47 Å]. Al1, Al2, Al3 and Al4 have 4 O at 1.74 to 1.77 Å [AlO₄ tetrahedron, angles 102 to 116°]. O1, O2 and O6 have 2 Al at 1.75 to 1.77 Å (118 to 139° apart) and 2 Sr (1 at 2.50 to 2.52 and 1 at 2.99 to 3.19 Å). O3, O4, O7 and O8 have 2 Al at 1.74 to 1.77 Å (121 to 137° apart) and 2 Sr at 2.53 to 2.73 Å. O5 has 2 Al at 1.75 Å (126° apart) and 1 Sr at 2.51 Å. The shortest Al–Al distance is 3.02 Å, Sr–Al 3.22 Å and Sr–Sr 3.86 Å.", "Formation energy: −3.351 eV per atom, from fcc Sr (space group Fm-3m, ferromagnetic in r²SCAN+D3, unlike the real metal; the moments lower it by about 8 meV per atom), fcc Al (space group Fm-3m) and O₂ molecules.", "Magnetism: no moments survive from a start with parallel spins.", "Band gap (r²SCAN+D3): 4.99 eV, indirect, from the zone-boundary point k = (0.5, 0, 0) to Γ. The least direct gap is 5.07 eV, at Γ. Here k is in the reciprocal axes of the conventional cell."]}, "run_times": {"this_calculation": ["The learned potential PET-MAD, first guess at the structure, which DFT may not use (28 atoms): 14 s on 4 vCPUs (Intel Xeon).", "r²SCAN+D3 single point, 2 runs (28 atoms): 15 s (24 k-points, spin-polarised) and 16 s (108 k-points) on 16 vCPUs.", "r²SCAN+D3 relaxation (28 atoms, 24 k-points, 5 steps): 11 s on 16 vCPUs (AMD EPYC).", "r²SCAN+D3 single point with band energies, 2 runs (28 atoms, 24 k-points): 8 s (bands at 20 k-points) and 19 s (bands at 66 k-points) on 16 vCPUs (AMD EPYC).", "s-dftd3, D3 dispersion energies at several volumes (28 atoms): 1 s on 4 vCPUs (AMD EPYC).", "Together these used 19 vCPU-minutes."]}}